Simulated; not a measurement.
{"formula": "Cu2Si", "space_group": "Cmmm", "property": "plasma frequency and Fermi velocity", "method": {"name": "r²SCAN", "program": "The DFT code and BoltzTraP2 26.3.1", "known_error": "In our tests on 28 metals, its plasma frequencies missed the measured ones by 13% in the median and were mostly too high, most of all in the magnets Fe and FeSn, at 1.7 and 2.6 times the measured."}, "notes": ["BoltzTraP2 interpolated the bands from 3284 irreducible k-points. The sums over the Fermi surface are at 300 K, without spin–orbit coupling. The plasma frequency is Drude's, unscreened. All electrons are taken to have one mean free path λ, which isn't calculated. Correlations that make electrons heavier are left out."], "caution": "The crystal's structure or ground state is in some doubt; see the notes after the results.", "values": {"plasma_frequency_eV": 7.17, "rms_fermi_velocity_1e5_m_per_s": 9.71, "resistivity_times_mean_free_path_1e-16_ohm_m2": 9.77, "lowest_plasma_frequency_eV": 6.85, "highest_plasma_frequency_eV": 7.52, "resistivity_times_mean_free_path_along_best_axis_1e-16_ohm_m2": 8.99, "resistivity_times_mean_free_path_along_worst_axis_1e-16_ohm_m2": 10.7}, "structure": {"cell": {"a": 3.583, "b": 10.948, "c": 3.643}, "sites": [["Cu", "2a", 0, 0, 0], ["Cu", "2c", 0.5, 0, 0.5], ["Cu", "4i", 0, 0.331, 0], ["Si", "4j", 0, 0.1638, 0.5]], "relaxed_in": "r²SCAN", "starting_structure": "a calculated one from the Alexandria database"}, "ground_state": {"method": "r²SCAN", "program": "dft", "energy_above_hull_meV_per_atom": 105, "magnetic_order": "none"}, "notes_on_the_results": {"notes": ["The plasma frequency is 7.52 eV along a, 7.12 along c and 6.85 along b, with a root mean square of 7.17. On their own k-mesh, these sums have 0.25 states per eV and atom at the Fermi level.", "The resistivity times λ is 8.99 × 10⁻¹⁶ Ω m² along a, 9.77 along c and 10.7 along b, with a harmonic mean of 9.77.", "The remaining notes are on the crystal's structure and ground state.", "Another structure of this formula, one from Alexandria in space group P-62m, lies 9 meV per atom below the crystal."]}, "run_times": {"this_property": ["r²SCAN single point with band energies, 4 runs (6 atoms, 648 k-points): from 11 s (bands at 170 k-points) to 32 s (bands at 320 k-points) on 4 vCPUs (Intel Xeon), summing to 97 s.", "r²SCAN single point with band energies, 5 runs (6 atoms, 648 k-points): from 5 s (bands at 1,094 k-points) to 12 s (bands at 1,156 k-points) on 16 vCPUs, summing to 40 s.", "BoltzTraP2, band interpolation and Boltzmann transport, 3 runs (6 atoms, 4 bands): from 8 s (170 irreducible k-points) to 12 s (1,156 irreducible k-points) on 4 vCPUs (AMD EPYC), summing to 30 s.", "BoltzTraP2, band interpolation and Boltzmann transport (6 atoms, 4 bands, 3,284 irreducible k-points): 40 s on 32 vCPUs (AMD EPYC).", "Together these used 40 vCPU-minutes."]}}